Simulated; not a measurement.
{"formula": "Ba2SbTeSe5", "space_group": "Cmc2_1", "property": "electric field gradients and quadrupole couplings", "method": {"name": "r²SCAN+rVV10", "program": "dft", "known_error": "In our tests on 74 crystals, 83 quadrupole couplings of various elements lay typically 10% from the measured ones, and within 25% four times in five, though small ones can be far off."}, "notes": ["The gradients are for atoms at rest. Vzz is the tensor's principal value of largest size. A coupling is the size of eQVzz/h, for the isotope's tabulated quadrupole moment Q (Stone, IAEA, INDC(NDS)-0833, 2021). A site's number counts its element's sites in the structure's order.", "Spin–orbit coupling is left out, which can move the gradients at and beside Sb and Te. In our tests it moved some heavy elements' by next to nothing, and Bi's in Bi₂Se₃ by over half."], "caution": "Some of these results are doubtful; see the notes after them.", "structure": {"cell": {"a": 5.017, "b": 17.904, "c": 12.528}, "sites": [["Ba", "4a", 0, 0.107, 0], ["Ba", "4a", 0, 0.134, 0.3628], ["Sb", "4a", 0, 0.4407, 0.2573], ["Te", "4a", 0, 0.2167, 0.6397], ["Se", "4a", 0, 0.031, 0.6917], ["Se", "4a", 0, 0.2913, 0.0524], ["Se", "4a", 0, 0.3186, 0.3624], ["Se", "4a", 0, 0.3571, 0.6794], ["Se", "4a", 0, 0.4819, 0.9299]], "relaxed_in": "r²SCAN+rVV10", "starting_structure": "a calculated one from the Alexandria database"}, "values": {"sites": {"Ba1": {"Vzz_1e21_V_per_m2": 6.97, "asymmetry": 0.53, "isotope": "137Ba", "quadrupole_coupling_size_MHz": 39.8, "highest_NQR_line_MHz": 20.8}, "Ba2": {"Vzz_1e21_V_per_m2": 4.94, "asymmetry": 0.65, "isotope": "137Ba", "quadrupole_coupling_size_MHz": 28.2, "highest_NQR_line_MHz": 15.1}, "Sb": {"Vzz_1e21_V_per_m2": -11.5, "asymmetry": 0.23, "Vzz_axis": "at 43° to its shortest bond (to Se)", "isotope": "121Sb", "quadrupole_coupling_size_MHz": 151, "highest_NQR_line_MHz": 44.8}, "Te": {"Vzz_1e21_V_per_m2": -72.1, "asymmetry": 0.0}, "Se1": {"Vzz_1e21_V_per_m2": 35.4, "asymmetry": 0.18}, "Se2": {"Vzz_1e21_V_per_m2": 44.7, "asymmetry": 0.38}, "Se3": {"Vzz_1e21_V_per_m2": 38.6, "asymmetry": 0.21}, "Se4": {"Vzz_1e21_V_per_m2": 44.8, "asymmetry": 0.19}, "Se5": {"Vzz_1e21_V_per_m2": 32.8, "asymmetry": 0.21}}}, "ground_state": {"method": "r²SCAN+rVV10", "program": "dft", "energy_above_hull_meV_per_atom": 54, "magnetic_order": "none"}, "notes_on_the_results": {"notes": ["By Löwdin's projections, Sb's p orbital along the axis of Vzz holds 0.93 electrons, and the two across it 0.84 each on average. These counts move charge from anions to cations, so they compare only between sites with like neighbours, and to about 0.03 electron. In our tests an imbalance of under 0.2 electron followed the gradient poorly.", "At Ba1, Ba2, Te, Se1, Se2, Se3, Se4 and Se5, a coarser mesh of k-points may change the gradient by up to a quarter, or by 0.04 × 10²¹ V/m² where it is small."]}, "run_times": {"this_property": ["r²SCAN+rVV10 single point with electric field gradients, 2 runs (18 atoms): 50 s (160 k-points) and 71 s (432 k-points) on 16 vCPUs (AMD EPYC).", "r²SCAN+rVV10 single point (18 atoms, 160 k-points): 67 s on 16 vCPUs (AMD EPYC).", "Together these used 50 vCPU-minutes."]}}